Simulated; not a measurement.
{"formula": "YMnSe3", "space_group": "Pnma", "property": "magnetic moments under pressure", "method": {"name": "r²SCAN, from cells of slightly less and more volume with the shape and atoms relaxed, at 0 K", "program": "dft", "known_error": "In our tests of r²SCAN on three strongly magnetic metals, the net moment's fall with pressure was within 12% of the measured one in two of them, but three times too small in YFe₂, and in 29 crystals whose d ln m/d ln V was 1 or more, another meta-GGA found no magnetic order in half, and typically differed by a factor of two in the rest."}, "notes": ["The remaining notes are on the crystal's structure and ground state.", "Without a U, r²SCAN can turn an insulating sulfide or selenide with moments into a metal, as r²SCAN did GaV₄S₈ in our tests, though most such metals had no gap in HSE06 either.", "r²SCAN can give a metal moments that are too large, or that the real one lacks, and can choose the wrong order."], "values": {"log_moment_slope_with_log_volume": 0.44, "hydrostatic_bulk_modulus_GPa": 72.4}, "structure": {"cell": {"a": 8.08, "b": 3.953, "c": 13.476}, "sites": [["Y", "4c", 0.0971, 0.25, 0.1709], ["Mn", "4c", 0.3415, 0.25, 0.949], ["Se", "4c", 0.1904, 0.25, 0.7857], ["Se", "4c", 0.3499, 0.25, 0.5092], ["Se", "4c", 0.4823, 0.25, 0.117]], "relaxed_in": "r²SCAN", "starting_structure": "a guess, made by putting other elements into a known structure and scaling its cell"}, "ground_state": {"method": "r²SCAN", "program": "dft", "energy_above_hull_meV_per_atom": 91, "magnetic_order": "ferromagnetic"}, "notes_on_the_results": {"notes": ["With 2% less and more volume (steps of 0.02 in ln V), and the shape and atoms relaxed, in the same magnetic order, the pressure changes by +1.54 and −1.36 GPa, which is a bulk modulus of 72.4 GPa. Each 1% of volume changes a by 0.52%, b by 0.31% and c by 0.17%.", "The integral of the spin density's size, which is 0.92 μB per atom, changes by −0.87% when squeezed and by +0.91% when stretched, so d ln m/d ln V is 0.44. The net moment doesn't change."]}, "run_times": {"this_property": ["r²SCAN relaxation in a fixed cell, 8 runs (20 atoms, 210 k-points, spin-polarised): from 81 s to 2.3 min (both of those: 4 steps) on 16 vCPUs, summing to 14 min."]}}